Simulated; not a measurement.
{"formula": "Ba2P2S6", "space_group": "P2_1/c", "property": "shifts of the vibrations at Γ with pressure", "method": {"name": "harmonic modes at Γ, from force constants by displacements in r²SCAN+rVV10, in cells with 2% less and more volume, with the shape and atoms relaxed", "program": "The DFT code, with our own scripts for the modes and their slopes", "known_error": "In our tests on 14 insulators without moments, half of 62 measured slopes, all under 10 cm⁻¹ per GPa, were met within 0.4, and nine in ten within 1.1."}, "notes": ["A Grüneisen parameter is −d ln ν/d ln V, and a slope is that times the frequency over the bulk modulus, both at zero pressure and 0 K.", "In our tests, two codes' Grüneisen parameters differed by up to 0.15 for lines above 170 cm⁻¹, and mostly by up to 0.4 for those from 90 to 150, and none under 90 was compared. For a line near 90 cm⁻¹ that pressure softens fast, they were −5.9 and −4.4.", "Polar modes are taken at their transverse frequencies.", "The cell's angles change too, so the axes' changes needn't add up to the volume's.", "The remaining notes are on the crystal's structure and ground state.", "The gap in r²SCAN+rVV10 is typically 20 to 30% too narrow, by our tests."], "structure": {"cell": {"a": 6.738, "b": 7.568, "c": 11.951, "beta": 123.17}, "sites": [["Ba", "4e", 0.2103, 0.0932, 0.2497], ["P", "4e", 0.1067, 0.6154, 0.061], ["S", "4e", 0.1369, 0.2054, 0.9622], ["S", "4e", 0.283, 0.7023, 0.9784], ["S", "4e", 0.3136, 0.5265, 0.2508]], "relaxed_in": "r²SCAN+rVV10", "starting_structure": "a measured one from the Crystallography Open Database"}, "values": {"highest_mode_slope_cm-1_per_GPa": 4.2, "highest_mode_gruneisen_parameter": 0.18, "least_gruneisen_parameter_of_modes_from_50_cm-1": -0.6, "modes": [{"frequency_cm-1": 51, "symmetry": "Ag", "allowed_in": "Raman", "gruneisen_parameter": -0.3, "slope_cm-1_per_GPa": -0.5, "kinetic_energy_and_motion": "Ba 77%, S 21%"}, {"frequency_cm-1": 62, "symmetry": "Bg", "allowed_in": "Raman", "gruneisen_parameter": 1.3, "slope_cm-1_per_GPa": 3.0, "kinetic_energy_and_motion": "Ba 83%, S 15%"}, {"frequency_cm-1": 69, "symmetry": "Au", "allowed_in": "infrared", "gruneisen_parameter": 1.1, "slope_cm-1_per_GPa": 2.8, "kinetic_energy_and_motion": "Ba 63%, S 25%"}, {"frequency_cm-1": 70, "symmetry": "Ag", "allowed_in": "Raman", "gruneisen_parameter": 1.5, "slope_cm-1_per_GPa": 3.9, "kinetic_energy_and_motion": "Ba 87%"}, {"frequency_cm-1": 72, "symmetry": "Bg", "allowed_in": "Raman", "gruneisen_parameter": -0.6, "slope_cm-1_per_GPa": -1.5, "kinetic_energy_and_motion": "Ba 78%, S 20%"}, {"frequency_cm-1": 74, "symmetry": "Ag", "allowed_in": "Raman", "gruneisen_parameter": 1.0, "slope_cm-1_per_GPa": 2.9, "kinetic_energy_and_motion": "Ba 95%"}, {"frequency_cm-1": 76, "symmetry": "Bu", "allowed_in": "infrared", "gruneisen_parameter": 0.6, "slope_cm-1_per_GPa": 1.8, "kinetic_energy_and_motion": "Ba 71%, S 19%"}, {"frequency_cm-1": 77, "symmetry": "Au", "allowed_in": "infrared", "gruneisen_parameter": 0.9, "slope_cm-1_per_GPa": 2.6, "kinetic_energy_and_motion": "Ba 90%"}, {"frequency_cm-1": 94, "symmetry": "Bu", "allowed_in": "infrared", "gruneisen_parameter": 1.1, "slope_cm-1_per_GPa": 3.8, "kinetic_energy_and_motion": "S 52%, Ba 31%, P 16%; shifts P₂S₆ groups"}, {"frequency_cm-1": 98, "symmetry": "Au", "allowed_in": "infrared", "gruneisen_parameter": 0.9, "slope_cm-1_per_GPa": 3.3, "kinetic_energy_and_motion": "Ba 51%, S 37%"}, {"frequency_cm-1": 98, "symmetry": "Bg", "allowed_in": "Raman", "gruneisen_parameter": 0.8, "slope_cm-1_per_GPa": 2.9, "kinetic_energy_and_motion": "S 49%, Ba 47%"}, {"frequency_cm-1": 101, "symmetry": "Ag", "allowed_in": "Raman", "gruneisen_parameter": 2.0, "slope_cm-1_per_GPa": 7.7, "kinetic_energy_and_motion": "S 81%; turns P₂S₆ groups"}, {"frequency_cm-1": 103, "symmetry": "Bu", "allowed_in": "infrared", "gruneisen_parameter": 1.7, "slope_cm-1_per_GPa": 6.6, "kinetic_energy_and_motion": "S 46%, Ba 36%, P 18%"}, {"frequency_cm-1": 107, "symmetry": "Au", "allowed_in": "infrared", "gruneisen_parameter": 1.4, "slope_cm-1_per_GPa": 5.6, "kinetic_energy_and_motion": "S 50%, Ba 28%, P 23%; shifts P₂S₆ groups"}, {"frequency_cm-1": 110, "symmetry": "Bg", "allowed_in": "Raman", "gruneisen_parameter": 0.3, "slope_cm-1_per_GPa": 1.4, "kinetic_energy_and_motion": "Ba 60%, S 35%"}, {"frequency_cm-1": 116, "symmetry": "Bu", "allowed_in": "infrared", "gruneisen_parameter": 1.0, "slope_cm-1_per_GPa": 4.2, "kinetic_energy_and_motion": "S 42%, Ba 40%, P 17%"}, {"frequency_cm-1": 121, "symmetry": "Bg", "allowed_in": "Raman", "gruneisen_parameter": 1.6, "slope_cm-1_per_GPa": 7.4, "kinetic_energy_and_motion": "S 70%, Ba 23%; turns P₂S₆ groups"}, {"frequency_cm-1": 127, "symmetry": "Au", "allowed_in": "infrared", "gruneisen_parameter": 1.5, "slope_cm-1_per_GPa": 7.2, "kinetic_energy_and_motion": "S 63%, P 32%; shifts P₂S₆ groups"}, {"frequency_cm-1": 128, "symmetry": "Ag", "allowed_in": "Raman", "gruneisen_parameter": 1.0, "slope_cm-1_per_GPa": 4.7, "kinetic_energy_and_motion": "S 80%; turns P₂S₆ groups"}, {"frequency_cm-1": 138, "symmetry": "Bu", "allowed_in": "infrared", "gruneisen_parameter": 0.8, "slope_cm-1_per_GPa": 4.0, "kinetic_energy_and_motion": "S 89%; bends P₂S₆ groups"}, {"frequency_cm-1": 139, "symmetry": "Au", "allowed_in": "infrared", "gruneisen_parameter": 1.5, "slope_cm-1_per_GPa": 7.7, "kinetic_energy_and_motion": "S 98%; bends P₂S₆ groups"}, {"frequency_cm-1": 140, "symmetry": "Ag", "allowed_in": "Raman", "gruneisen_parameter": 0.8, "slope_cm-1_per_GPa": 4.2, "kinetic_energy_and_motion": "S 89%; turns P₂S₆ groups"}, {"frequency_cm-1": 144, "symmetry": "Bg", "allowed_in": "Raman", "gruneisen_parameter": 1.5, "slope_cm-1_per_GPa": 8.0, "kinetic_energy_and_motion": "S 96%; turns P₂S₆ groups"}, {"frequency_cm-1": 161, "symmetry": "Au", "allowed_in": "infrared", "gruneisen_parameter": 0.6, "slope_cm-1_per_GPa": 3.4, "kinetic_energy_and_motion": "S 94%; bends P₂S₆ groups"}, {"frequency_cm-1": 163, "symmetry": "Bu", "allowed_in": "infrared", "gruneisen_parameter": 0.3, "slope_cm-1_per_GPa": 1.8, "kinetic_energy_and_motion": "S 99%; bends P₂S₆ groups"}, {"frequency_cm-1": 166, "symmetry": "Au", "allowed_in": "infrared", "gruneisen_parameter": 0.8, "slope_cm-1_per_GPa": 5.0, "kinetic_energy_and_motion": "S 94%; bends P₂S₆ groups"}, {"frequency_cm-1": 170, "symmetry": "Bu", "allowed_in": "infrared", "gruneisen_parameter": 0.94, "slope_cm-1_per_GPa": 6.0, "kinetic_energy_and_motion": "S 94%; bends P₂S₆ groups"}, {"frequency_cm-1": 189, "symmetry": "Ag", "allowed_in": "Raman", "gruneisen_parameter": 0.19, "slope_cm-1_per_GPa": 1.4, "kinetic_energy_and_motion": "S 89%; bends P₂S₆ groups"}, {"frequency_cm-1": 196, "symmetry": "Bg", "allowed_in": "Raman", "gruneisen_parameter": 0.67, "slope_cm-1_per_GPa": 5.0, "kinetic_energy_and_motion": "S 92%; bends P₂S₆ groups"}, {"frequency_cm-1": 197, "symmetry": "Ag", "allowed_in": "Raman", "gruneisen_parameter": 0.74, "slope_cm-1_per_GPa": 5.5, "kinetic_energy_and_motion": "S 94%; bends P₂S₆ groups"}, {"frequency_cm-1": 203, "symmetry": "Bg", "allowed_in": "Raman", "gruneisen_parameter": 0.76, "slope_cm-1_per_GPa": 5.9, "kinetic_energy_and_motion": "S 94%; bends P₂S₆ groups"}, {"frequency_cm-1": 205, "symmetry": "Ag", "allowed_in": "Raman", "gruneisen_parameter": 0.69, "slope_cm-1_per_GPa": 5.4, "kinetic_energy_and_motion": "S 92%; bends P₂S₆ groups"}, {"frequency_cm-1": 205, "symmetry": "Bg", "allowed_in": "Raman", "gruneisen_parameter": 0.47, "slope_cm-1_per_GPa": 3.7, "kinetic_energy_and_motion": "S 90%; bends P₂S₆ groups"}, {"frequency_cm-1": 234, "symmetry": "Au", "allowed_in": "infrared", "gruneisen_parameter": 0.34, "slope_cm-1_per_GPa": 3.0, "kinetic_energy_and_motion": "S 90%; bends P₂S₆ groups"}, {"frequency_cm-1": 237, "symmetry": "Bu", "allowed_in": "infrared", "gruneisen_parameter": 0.58, "slope_cm-1_per_GPa": 5.2, "kinetic_energy_and_motion": "S 89%; bends P₂S₆ groups"}, {"frequency_cm-1": 252, "symmetry": "Bu", "allowed_in": "infrared", "gruneisen_parameter": 0.15, "slope_cm-1_per_GPa": 1.4, "kinetic_energy_and_motion": "S 91%; bends P₂S₆ groups"}, {"frequency_cm-1": 256, "symmetry": "Au", "allowed_in": "infrared", "gruneisen_parameter": 0.12, "slope_cm-1_per_GPa": 1.2, "kinetic_energy_and_motion": "S 93%; bends P₂S₆ groups"}, {"frequency_cm-1": 258, "symmetry": "Ag", "allowed_in": "Raman", "gruneisen_parameter": 0.16, "slope_cm-1_per_GPa": 1.6, "kinetic_energy_and_motion": "S 81%, P 19%; bends P₂S₆ groups"}, {"frequency_cm-1": 258, "symmetry": "Bg", "allowed_in": "Raman", "gruneisen_parameter": 0.08, "slope_cm-1_per_GPa": 0.8, "kinetic_energy_and_motion": "S 82%, P 18%; bends P₂S₆ groups"}, {"frequency_cm-1": 273, "symmetry": "Ag", "allowed_in": "Raman", "gruneisen_parameter": 0.15, "slope_cm-1_per_GPa": 1.6, "kinetic_energy_and_motion": "S 83%, P 16%; bends P₂S₆ groups"}, {"frequency_cm-1": 277, "symmetry": "Bg", "allowed_in": "Raman", "gruneisen_parameter": 0.23, "slope_cm-1_per_GPa": 2.5, "kinetic_energy_and_motion": "S 84%, P 15%; bends P₂S₆ groups"}, {"frequency_cm-1": 284, "symmetry": "Bu", "allowed_in": "infrared", "gruneisen_parameter": 0.03, "slope_cm-1_per_GPa": 0.3, "kinetic_energy_and_motion": "S 52%, P 48%; bends P₂S₆ groups"}, {"frequency_cm-1": 287, "symmetry": "Au", "allowed_in": "infrared", "gruneisen_parameter": 0.09, "slope_cm-1_per_GPa": 1.0, "kinetic_energy_and_motion": "S 54%, P 45%; bends P₂S₆ groups"}, {"frequency_cm-1": 383, "symmetry": "Bg", "allowed_in": "Raman", "gruneisen_parameter": 0.36, "slope_cm-1_per_GPa": 5.2, "kinetic_energy_and_motion": "S 81%, P 19%; stretches P–P"}, {"frequency_cm-1": 385, "symmetry": "Ag", "allowed_in": "Raman", "gruneisen_parameter": 0.42, "slope_cm-1_per_GPa": 6.1, "kinetic_energy_and_motion": "S 80%, P 20%; stretches P–P"}, {"frequency_cm-1": 446, "symmetry": "Au", "allowed_in": "infrared", "gruneisen_parameter": 0.31, "slope_cm-1_per_GPa": 5.2, "kinetic_energy_and_motion": "S 78%, P 22%; stretches P–S symmetrically"}, {"frequency_cm-1": 447, "symmetry": "Bu", "allowed_in": "infrared", "gruneisen_parameter": 0.35, "slope_cm-1_per_GPa": 5.9, "kinetic_energy_and_motion": "S 79%, P 21%; stretches P–S symmetrically"}, {"frequency_cm-1": 562, "symmetry": "Bg", "allowed_in": "Raman", "gruneisen_parameter": 0.4, "slope_cm-1_per_GPa": 8.5, "kinetic_energy_and_motion": "P 77%, S 23%; stretches P–S symmetrically"}, {"frequency_cm-1": 563, "symmetry": "Ag", "allowed_in": "Raman", "gruneisen_parameter": 0.41, "slope_cm-1_per_GPa": 8.7, "kinetic_energy_and_motion": "P 76%, S 24%; stretches P–S symmetrically"}, {"frequency_cm-1": 577, "symmetry": "Ag", "allowed_in": "Raman", "gruneisen_parameter": 0.31, "slope_cm-1_per_GPa": 6.7, "kinetic_energy_and_motion": "P 65%, S 35%; stretches P–S antisymmetrically"}, {"frequency_cm-1": 581, "symmetry": "Bg", "allowed_in": "Raman", "gruneisen_parameter": 0.25, "slope_cm-1_per_GPa": 5.5, "kinetic_energy_and_motion": "P 65%, S 35%; stretches P–S antisymmetrically"}, {"frequency_cm-1": 585, "symmetry": "Au", "allowed_in": "infrared", "gruneisen_parameter": 0.39, "slope_cm-1_per_GPa": 8.7, "kinetic_energy_and_motion": "P 61%, S 39%; stretches P–S antisymmetrically"}, {"frequency_cm-1": 588, "symmetry": "Bu", "allowed_in": "infrared", "gruneisen_parameter": 0.46, "slope_cm-1_per_GPa": 10.2, "kinetic_energy_and_motion": "P 62%, S 38%; stretches P–S antisymmetrically"}, {"frequency_cm-1": 588, "symmetry": "Ag", "allowed_in": "Raman", "gruneisen_parameter": 0.14, "slope_cm-1_per_GPa": 3.2, "kinetic_energy_and_motion": "P 66%, S 34%; stretches P–S antisymmetrically"}, {"frequency_cm-1": 602, "symmetry": "Bu", "allowed_in": "infrared", "gruneisen_parameter": 0.18, "slope_cm-1_per_GPa": 4.2, "kinetic_energy_and_motion": "P 63%, S 37%; stretches P–S antisymmetrically"}, {"frequency_cm-1": 607, "symmetry": "Au", "allowed_in": "infrared", "gruneisen_parameter": 0.2, "slope_cm-1_per_GPa": 4.5, "kinetic_energy_and_motion": "P 61%, S 39%; stretches P–S antisymmetrically"}, {"frequency_cm-1": 608, "symmetry": "Bg", "allowed_in": "Raman", "gruneisen_parameter": 0.18, "slope_cm-1_per_GPa": 4.2, "kinetic_energy_and_motion": "P 65%, S 35%; stretches P–S antisymmetrically"}], "bulk_modulus_GPa": 26, "percent_change_of_axes_for_1_percent_of_volume": {"a": 0.22, "b": 0.75, "c": 0.06}}, "ground_state": {"method": "r²SCAN+rVV10", "program": "dft", "energy_above_hull_meV_per_atom": 0, "magnetic_order": "none"}, "notes_on_the_results": {"notes": ["A separate calculation of its harmonic spectrum, by frozen waves, found no imaginary mode at its own wavevectors."]}, "run_times": {"this_property": ["r²SCAN+rVV10 relaxation in a fixed cell, 7 runs (20 atoms, 72 k-points): from 11 s (3 steps) to 78 s (6 steps) on 16 vCPUs, summing to 3.0 min.", "r²SCAN+rVV10 finite-difference Γ-point phonons with their ground state, 3 runs (20 atoms, 24 k-points): 1.9 to 2.0 min each on 16 vCPUs (AMD EPYC), summing to 5.8 min.", "Together these used 2.4 vCPU-hours."]}}